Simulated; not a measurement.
{"formula": "BaVOF4", "space_group": "Fdd2", "property": "electric field gradients and quadrupole couplings", "method": {"name": "r²SCAN+U (U = 1 eV on V)", "program": "dft", "known_error": "In our tests on 74 crystals, none a known magnet or with a U, 83 quadrupole couplings lay typically 10% from the measured ones, but small ones can be far off, and in four salts with nearly degenerate d orbitals Fe's Mössbauer splittings were mostly 1.6 to 3 times too large."}, "notes": ["The gradients are for atoms at rest. Vzz is the tensor's principal value of largest size. A coupling is the size of eQVzz/h, for the isotope's tabulated quadrupole moment Q (Stone, IAEA, INDC(NDS)-0833, 2021). A site's number counts its element's sites in the structure's order.", "The gradients are those of the magnetic state, whose order, uneven filling of the orbitals or slight distortion can give a site a gradient or an asymmetry that the structure's symmetry forbids. Where it makes a site's atoms differ, the largest is given. An NQR line leaves out the hyperfine field of that order, which would split it.", "The remaining notes are on the crystal's structure and ground state.", "A real form can lie above another if it is made at high pressure or temperature. DFT can also misrank two forms, as r²SCAN puts rutile above anatase, and hcp Co above bcc.", "In our tests on five chlorides and bromides, the gap in r²SCAN with a U was up to 1.5 eV too narrow. We have tested no fluoride, whose gap may be several eV too narrow.", "r²SCAN+U can choose the wrong magnetic order, or give one to a crystal that really has none.", "A U can give moments to a compound with one d electron that really has none, as it does the metal SrVO₃, and VO₂, whose ions really pair."], "caution": "The crystal's structure or ground state is in some doubt; see the notes after the results.", "structure": {"cell": {"a": 7.868, "b": 27.656, "c": 7.359}, "sites": [["Ba", "16b", 0.0088, 0.1956, 0], ["V", "16b", -0.0021, 0.1729, 0.5045], ["O", "16b", 0.0898, 0.4536, 0.8193], ["F", "16b", 0.017, 0.1185, 0.6774], ["F", "16b", 0.0889, 0.2811, 0.8346], ["F", "16b", 0.0829, 0.1376, 0.3017], ["F", "16b", 0.086, 0.0493, 0.9205]], "relaxed_in": "r²SCAN+U (U = 1 eV on V)", "starting_structure": "a measured one from the Crystallography Open Database"}, "values": {"sites": {"Ba": {"Vzz_1e21_V_per_m2": 5.05, "asymmetry": 0.54, "isotope": "137Ba", "quadrupole_coupling_size_MHz": 28.8, "highest_NQR_line_MHz": 15.1}, "V": {"Vzz_1e21_V_per_m2": 5.64, "asymmetry": 0.47, "Vzz_axis": "towards a neighbouring O", "isotope": "51V", "quadrupole_coupling_size_MHz": 7.09, "highest_NQR_line_MHz": 1.48}, "O": {"Vzz_1e21_V_per_m2": -2.07, "asymmetry": 0.41, "isotope": "17O", "quadrupole_coupling_size_MHz": 1.28, "highest_NQR_line_MHz": 0.374}, "F1": {"Vzz_1e21_V_per_m2": 6.51, "asymmetry": 0.37}, "F2": {"Vzz_1e21_V_per_m2": 6.13, "asymmetry": 0.17}, "F3": {"Vzz_1e21_V_per_m2": 7.52, "asymmetry": 0.18}, "F4": {"Vzz_1e21_V_per_m2": 6.43, "asymmetry": 0.52}}}, "ground_state": {"method": "r²SCAN+U", "program": "dft", "energy_above_hull_meV_per_atom": 15, "magnetic_order": "ferromagnetic", "kind_of_order_is_decided_in_this_method": false}, "notes_on_the_results": {"notes": ["By Löwdin's projections, V's d orbitals hold 3.15 electrons, and dxy + dx²−y² − (dxz + dyz)/2 − dz² is +0.31, with z along the axis of Vzz. These counts move charge from anions to cations, so they compare only between sites with like neighbours, and to about 0.03 electron. A positive imbalance makes Vzz more positive, but uneven p orbitals, which aren't counted, often outweigh it.", "The remaining notes are on the crystal's structure and ground state.", "The crystal lies 15 meV per atom above another structure of this formula, one built by analogy with a form of BaTiOF₄, in space group Pca2_1.", "The magnetic order is undecided, since the lowest states are too close to rank with confidence.", "The electrons with a U may settle in several states, and this is the lowest that a search found in this cell."]}, "run_times": {"this_property": ["r²SCAN+U single point with electric field gradients (28 atoms, 96 k-points, spin-polarised): 31 s on 16 vCPUs (AMD EPYC).", "r²SCAN+U single point (28 atoms, 96 k-points, spin-polarised): 2.5 min on 16 vCPUs (Intel Xeon).", "Together these used 47 vCPU-minutes."]}}